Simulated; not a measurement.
{"formula": "Ca2Pd4InSn3", "space_group": "P-4m2", "property": "relaxed structure and formation energy", "method": {"name": "r²SCAN", "program": "dft", "known_error": "On alloys and other crystals with few anions or none in our tests, it missed measured formation enthalpies by 0.05 eV per atom and volumes by 1.5% on average. Its competing phases and elements may have used any of our builds. Put on one zero, their energies agreed within 0.13 meV per atom in nine of ten, but about one magnetic run in fifty ended in another state."}, "notes": ["A learned potential took the relaxation's first steps, and DFT finished it. No distortion of lower symmetry was looked for, except any that an order of spins or orbitals brings, so the crystal may be unstable against one.", "The values with spin–orbit coupling rest on a further run, with no atom moved. All the others leave it out.", "The hull is built from a list of measured and predicted phases of these elements, in the same method. Most of those were relaxed by a learned potential and then loosely by DFT, which in a few left the potential's cell as it was.", "In our tests the cohesive energies of 22 transition metals missed by 0.4 eV per atom on average, and a compound carries its elements' errors in proportion.", "The states at the Fermi level are averaged over about 0.1 eV.", "A label such as Pd1 counts that element's sites, in the structure's order.", "Our list of phases has no other structure of this formula, so none was compared.", "r²SCAN puts grey tin, the reference for Sn, about 0.1 eV per atom too far below white tin, the metal (against the real difference in Mehl et al., arXiv:2010.07168). So a metal's formation energy can be about 0.1 eV too high for each Sn atom, as our fit to measured intermetallics also finds, with a wide scatter. That changes its energy above the hull only where elemental Sn is a competing phase."], "values": {"formation_energy_eV_per_atom": -0.7, "energy_above_hull_meV_per_atom": 21, "cohesive_energy_eV_per_atom": 3.98, "band_gap_eV": 0.0, "states_at_fermi_level_per_eV_per_atom": 0.5, "unenhanced_sommerfeld_coefficient_mJ_per_K2_per_mol_of_atoms": 1.18, "density_g_per_cm3": 7.3, "volume_Å3_per_atom": 22.21, "magnetic_order": "none", "formation_energy_with_spin_orbit_eV_per_atom": -0.697, "band_gap_with_spin_orbit_eV": 0.0, "states_at_fermi_level_with_spin_orbit_per_eV_per_atom": 0.5, "dimensions_of_bonding": 3, "is_polar": false, "nearest_neighbours_Å": {"Pd–Sn": 2.6, "Pd–In": 2.71, "Ca–Sn": 3.42}, "neighbours": {"Ca": "6 Sn (4 at 3.42 and 2 at 3.61 Å), 8 Pd (4 at 3.43 and 4 at 3.51 Å) and 2 In at 3.61 Å [1 more Sn at 4.12 Å]", "Pd1 and Pd2": "4 Sn at 2.65 Å, 4 Pd at 3.17 Å and 4 Ca at 3.51 Å", "Pd3": "3 Sn (1 at 2.60 and 2 at 2.71 Å), 2 In at 2.71 Å and 4 Ca at 3.43 Å", "In": "4 Pd at 2.71 Å, 4 Sn at 3.17 Å and 4 Ca at 3.61 Å [distorted cuboctahedron]", "Sn1": "4 Pd at 2.71 Å, 4 In at 3.17 Å and 4 Ca at 3.61 Å [distorted cuboctahedron]", "Sn2": "5 Pd (1 at 2.60 and 4 at 2.65 Å) and 4 Ca at 3.42 Å"}, "lowest_mixture_of_other_formulas": [{"formula": "CaPdSn", "space_group": "Pnma", "share_of_atoms": 0.5, "formation_energy_eV_per_atom": -0.843, "structure_is_from": "the Materials Project"}, {"formula": "CaPd3Sn2", "space_group": "Pnma", "share_of_atoms": 0.2, "formation_energy_eV_per_atom": -0.701, "structure_is_by_analogy": true}, {"formula": "Pd2In3", "space_group": "P-3m1", "share_of_atoms": 0.167, "formation_energy_eV_per_atom": -0.556, "structure_is_from": "the Materials Project"}, {"formula": "PdSn", "space_group": "Pnma", "share_of_atoms": 0.133, "formation_energy_eV_per_atom": -0.503, "structure_is_from": "the Materials Project"}], "energy_above_that_mixture_meV_per_atom": 21}, "structure": {"cell": {"a": 4.481, "c": 11.064}, "sites": [["Ca", "2g", 0, 0.5, 0.2447], ["Pd", "1a", 0, 0, 0], ["Pd", "1b", 0.5, 0.5, 0], ["Pd", "2g", 0, 0.5, 0.6377], ["In", "1c", 0.5, 0.5, 0.5], ["Sn", "1d", 0, 0, 0.5], ["Sn", "2g", 0, 0.5, 0.8726]], "relaxed_in": "r²SCAN", "before_relaxation": {"source": "a calculated one from the Alexandria database", "space_group": "P-4m2", "cell": {"a": 4.48, "c": 11.303}, "sites": [["Ca", "2g", 0, 0.5, 0.2446], ["Pd", "1a", 0, 0, 0], ["Pd", "1b", 0.5, 0.5, 0], ["Pd", "2g", 0, 0.5, 0.6396], ["In", "1c", 0.5, 0.5, 0.5], ["Sn", "1d", 0, 0, 0.5], ["Sn", "2g", 0, 0.5, 0.871]]}}, "notes_on_the_results": {"notes": ["The formation energy is relative to fcc Ca, fcc Pd (ferromagnetic in r²SCAN, unlike the real metal; the moments lower that metal by about 10 meV per Pd atom), tetragonal In and grey Sn.", "No lower state came from starting with parallel or opposed spins."]}, "run_times": {"relaxation_and_ground_state": ["The learned potential PET-MAD, first guess at the structure, which DFT may not use (10 atoms): 10 s on 4 vCPUs (Intel Xeon).", "r²SCAN single point, 8 runs: from 13 s (10 atoms, 144 k-points, light settings) to 59 s (20 atoms, 72 k-points, spin-polarised, light settings) on 4 vCPUs (AMD EPYC), summing to 3.5 min.", "r²SCAN single point, 2 runs (20 atoms, 72 k-points, spin-polarised, light settings): 25 to 34 s each on 16 vCPUs (AMD EPYC).", "r²SCAN relaxation (10 atoms, 192 k-points, 6 steps): 13 s on 16 vCPUs (AMD EPYC).", "r²SCAN single point with band energies (10 atoms, 196 k-points, bands at 121 k-points): 19 s on 16 vCPUs (AMD EPYC).", "r²SCAN single point with density of states (10 atoms, 147 k-points, 1,176-point k-mesh for the density of states): 16 s on 16 vCPUs (AMD EPYC).", "r²SCAN+SOC single point with density of states (10 atoms, 147 k-points, 1,176-point k-mesh for the density of states): 52 s on 16 vCPUs (AMD EPYC).", "Together these used 57 vCPU-minutes."]}}